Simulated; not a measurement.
{"formula": "V4Zn5", "space_group": "I4/mmm", "property": "barrier to an atom's migration", "of": {"atom": "Zn", "mechanism": "vacancy", "path": "the easiest that leads in all three directions"}, "method": {"name": "r²SCAN in a supercell, on paths from nudged elastic bands in the learned potential PET-OMat", "program": "The DFT code, with UPET 0.3.1 and ASE 3.30 for the paths", "known_error": "For vacancies in eight pure metals in our tests, plain r²SCAN missed measured barriers by 0.12 eV on average."}, "notes": ["The barrier is the least energy, above the lowest form of one isolated vacancy, at which the hops that were found join into one network in three directions. The energy to make the vacancy, its binding to other defects, and zero-point motion are left out.", "The supercell has 45 atoms and repeats every 8.7 Å, with the crystal's lattice held. The vacancy is neutral, since the crystal is a metal.", "The potential's own figures and the size corrections come from structures that the learned potential PET-OMat relaxed and DFT didn't. The potential was trained on PBE.", "Each energy has its own size correction, for the strain between the defect and its periodic copies, which the potential finds in a cell of 225 atoms.", "An element's sites are numbered in the order in which the structure lists them.", "The search follows a limited number of forms and hops, and can miss a lower path.", "Fixed settings of the search for hops, unless a run says otherwise: BFGS relaxes the defect's forms to 0.015 eV/Å or for 150 steps, whichever comes first. Each hop is first relaxed halfway along, in up to 5 of the roomiest ways past the atoms in between. Only hops that may bear on a barrier, and a few more, get a band, by one of those ways. Another way gets one only if its middle lies below that band's top, so a lower way can be missed. A band starts with 5 to 9 images between its ends, and has springs of 1 eV/Å² and the improved tangent. FIRE moves it to 0.3 eV/Å or for 25 steps, and then, with its top image climbing and looser limits for the others, to 0.04 eV/Å or for 80 steps. A band that passes a resting place is split there. A top image that hasn't settled is then moved on its own, by BFGS. A hop is given up if its ends relax to other places, if over 0.12 eV/Å is left on its top image, or if an atom jumps over 2.2 Å between images. In a larger cell BFGS relaxes each form and saddle to 0.01 eV/Å or for 110 steps, with a saddle kept from moving along its unstable mode, or along its band if none is found. It counts as lost there if its fastest atom's distance to one of its 4 nearest neighbours changes by over 0.3 Å. Any band still running 120 minutes into the search is stopped, and so is any relaxation at 180 minutes.", "Fixed settings of the denser bands in PET-OMat: up to 12 hops that still have no saddle, and may decide the easiest path or the barrier that was asked for, get such bands from two starts, and keep the lower. Those have 7 to 35 images between their ends, whatever number the run has set, and springs of 5 eV/Å². FIRE moves them whole for up to 250 steps, and only then do their top images climb, by BFGS. They are given up 220 minutes into the search, and in this potential the search's other two limits on time are 180 minutes longer than usual.", "Fixed settings of DFT's correction of a hop: it takes up to 10 quasi-Newton steps, which start from the potential's force constants and move no atom over 0.2 Å. They end once the next is predicted to change the energy by under 0.02 eV, or 0.06 after the last that is allowed, and that change is added. A saddle whose first forces reach 0.15 eV/Å (rms) is also tested by a step off it, if any step is left."], "caution": "Some of these results are doubtful; see the notes after them.", "values": {"barrier_in_all_three_directions_eV": 0.53, "hops_calculated_in_DFT": [{"between": "Zn2 and Zn2", "length_Å": 2.56, "saddle_above_the_lowest_form_eV": 0.4}, {"between": "Zn1 and Zn2", "length_Å": 2.65, "saddle_above_the_lowest_form_eV": 0.53}], "energy_above_the_lowest_form_eV": {"Zn1": 0.0, "Zn2": 0.18}, "neighbours_of_the_moving_atom": {"at_the_limiting_saddle": "4 Zn at 2.48 to 2.63 Å and 2 V at 2.63 Å", "nearest_other_atom_there": "Zn at 3.05 Å", "nearest_Zn_there_had_they_not_moved": "2.43 to 2.70 Å", "nearest_Zn_when_it_is_on_its_lattice_site": "6 at 2.56 to 2.96 Å"}, "size_correction_in_the_barrier_eV": -0.03, "by_the_learned_potential_alone": {"barrier_in_all_three_directions_eV": 0.47, "energies_along_the_limiting_hop_without_size_correction_eV": [0.0, 0.12, 0.36, 0.51, 0.42, 0.19, 0.04], "limiting_hop_bows_by_Å": 0.0}}, "structure": {"cell": {"a": 8.727, "c": 3.244}, "sites": [["V", "8i", 0.3421, 0, 0], ["Zn", "2a", 0, 0, 0], ["Zn", "8h", 0.3304, 0.3304, 0]], "relaxed_in": "r²SCAN", "starting_structure": "a calculated one from the Materials Project"}, "ground_state": {"method": "r²SCAN", "program": "dft", "energy_above_hull_meV_per_atom": 39, "magnetic_order": "antiferromagnetic"}, "notes_on_the_results": {"notes": ["As the potential relaxes it, without DFT, the vacancy is lowest at Zn1. It is 0.10 eV higher at Zn2.", "For the other form, DFT's energy is that of a structure which the potential relaxed and DFT didn't, since DFT's forces on it were already small. Only hops between Zn's own sites were tried, though in an alloy a path through another element's may be lower.", "The supercell's net moment is 0.0 μB with the vacancy at rest, and 0.0 at the saddle. Each was started from one pattern of spins, and other states of the spins or orbitals, which weren't searched, could shift the barrier.", "On the potential's vacancy and saddle, r²SCAN found forces of 0.09 eV/Å (rms). Relaxing them in r²SCAN moved atoms by up to 0.07 Å. That took 1 step for the vacancy and 2 steps for the saddle.", "Of 5 candidate hops, the potential has a finished band for 2. Those with no finished band include one from Zn2 to Zn2, of 2.96 Å along a, whose roughly relaxed middle lies at 1.59 eV.", "The easiest path, which crosses the crystal along c, takes 0.40 eV, by a calculation that rests partly on structures which only the potential relaxed.", "To the potential this lattice is squeezed, with a mean pressure of 3.4 GPa, which can shift its own values. PET-OMat takes no spins as input, and learned mostly from parallel ones.", "In the supercell the potential has 0.37 eV for the saddle that limits its own easiest path, and on the same structures, with no atom moved, a second potential, MACE-MPA-0, has 0.52 eV.", "The remaining notes are on the crystal's structure and ground state.", "DFT often gives a metal weak moments that the real one lacks, so this one's may not be real."]}, "run_times": {"this_property": ["The learned potential PET-OMat, relaxations and nudged elastic bands for a vacancy's hops, then single points of the smaller cell in MACE-MPA-0 (44 atoms, at least 2 paths, minima and saddles relaxed again with 224 atoms): 59 s on 16 vCPUs (AMD EPYC).", "The learned potential PET-OMat, finite-difference Hessian to precondition DFT's steps, 4 runs (44 atoms): 24 to 31 s each on 4 vCPUs (AMD EPYC), summing to 1.9 min.", "r²SCAN single point, 8 runs (44 atoms, 5×5×5 k-mesh, spin-polarised): 71 s to 5.7 min each on 16 vCPUs (AMD EPYC), summing to 29 min.", "Together these used 8.1 vCPU-hours."]}}